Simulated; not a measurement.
{"formula": "CuGaOS", "space_group": "P2_1/c", "property": "phonon spectrum", "method": {"name": "harmonic phonons by finite displacements in r²SCAN", "program": "Our DFT code for the forces and phonopy 4.13 for the interpolation, with our own scripts for the force constants and sums", "known_error": "In our tests of r²SCAN, 11 of 136 crystals with a measured structure had an imaginary mode, and in 7 crystals whose lowest mode was at 20i to 73i cm⁻¹, VASP's lay within 9 cm⁻¹ of it."}, "notes": ["The force constants are from frozen waves at 8 distinct wavevectors, on a superlattice that is at least 10 Å across.", "The LO–TO splitting is from Born charges and ε∞ found by perturbation theory in our DFT code with r²SCAN.", "The zone's boundary is listed only where a wave doubles the cell.", "The dispersion's lines are in the reciprocal axes of the conventional cell, and run from Γ up to the wave that doubles the primitive cell. A point with * is interpolated, which is least sure for the lowest branches, and can make a real mode imaginary. At ζ = 0 the longitudinal modes have their shift for that direction.", "A negative frequency is an imaginary one.", "Wavevectors q are in the reciprocal axes of the conventional cell.", "The remaining notes are on the crystal's structure and ground state.", "r²SCAN puts Cu's and Ag's filled d levels too high, so such a compound's gap is typically 0.6 to 1.1 eV too narrow, and can close."], "caution": "Some of these results are doubtful; see the notes after them.", "structure": {"cell": {"a": 8.685, "b": 5.255, "c": 5.884, "beta": 86.36}, "sites": [["Cu", "4e", 0.0231, 0.2452, 0.4938], ["Ga", "4e", 0.3911, 0.0846, 0.6725], ["O", "4e", 0.468, 0.1907, 0.3785], ["S", "4e", 0.1461, 0.5139, 0.2384]], "relaxed_in": "r²SCAN", "starting_structure": "a calculated one from the Open Quantum Materials Database"}, "values": {"has_imaginary_modes": true, "most_imaginary_frequency_cm-1": -27, "most_imaginary_at": "q = (1/2, 0, 0)", "highest_frequency_cm-1": 796, "optical_frequencies_at_gamma_cm-1": [-25, 25, 33, 39, 40, 76, 78, 82, 91, 93, 109, 110, 122, 139, 142, 151, 176, 202, 206, 224, 234, 243, 246, 254, 258, 260, 265, 266, 269, 280, 283, 317, 341, 381, 405, 410, 444, 485, 512, 517, 539, 648, 671, 753, 796], "frequencies_at_zone_boundary_cm-1": {"q = (1/2, 0, 0)": [-27, 21, 24, 35, 36, 36, 45, 77, 78, 79, 82, 92, 98, 105, 112, 119, 135, 142, 160, 161, 202, 221, 229, 233, 235, 243, 248, 256, 262, 264, 266, 266, 269, 287, 324, 340, 404, 412, 420, 430, 485, 517, 539, 553, 671, 682, 753, 796], "q = (0, 1/2, 1/2)": [19, 19, 52, 52, 58, 58, 61, 61, 82, 82, 98, 98, 108, 108, 134, 134, 138, 138, 166, 166, 206, 206, 210, 210, 240, 240, 247, 247, 257, 257, 267, 267, 299, 299, 322, 322, 410, 410, 418, 418, 498, 498, 539, 539, 662, 662, 787, 787], "q = (1/2, 1/2, 1/2)": [25, 25, 49, 49, 52, 52, 62, 62, 89, 89, 91, 91, 97, 97, 131, 131, 138, 138, 165, 165, 206, 206, 211, 211, 243, 243, 243, 243, 264, 264, 270, 270, 301, 301, 320, 320, 404, 404, 418, 418, 497, 497, 539, 539, 663, 663, 787, 787], "q = (1/2, 1/2, 0)": [37, 37, 44, 44, 66, 66, 74, 74, 86, 86, 103, 103, 107, 107, 113, 113, 142, 142, 157, 157, 206, 206, 209, 209, 234, 234, 252, 252, 267, 267, 275, 275, 301, 301, 321, 321, 405, 405, 418, 418, 492, 492, 545, 545, 658, 658, 783, 783], "q = (0, 1/2, 0)": [39, 39, 47, 47, 56, 56, 78, 78, 90, 90, 99, 99, 111, 111, 116, 116, 134, 134, 157, 157, 208, 208, 211, 211, 235, 235, 251, 251, 263, 263, 276, 276, 306, 306, 322, 322, 392, 392, 429, 429, 491, 491, 542, 542, 661, 661, 784, 784], "q = (0, 0, 1/2)": [39, 39, 52, 52, 62, 62, 78, 78, 83, 83, 90, 90, 104, 104, 130, 130, 152, 152, 160, 160, 176, 176, 236, 236, 246, 246, 251, 251, 267, 267, 270, 270, 285, 285, 321, 321, 391, 391, 429, 429, 499, 499, 547, 547, 671, 671, 779, 779], "q = (1/2, 0, 1/2)": [46, 46, 52, 52, 56, 56, 77, 77, 81, 81, 94, 94, 111, 111, 129, 129, 149, 149, 160, 160, 180, 180, 231, 231, 246, 246, 254, 254, 262, 262, 277, 277, 283, 283, 318, 318, 404, 404, 420, 420, 499, 499, 549, 549, 667, 667, 782, 782]}, "dispersion_cm-1": {"(ζ, 0, 0)": {"ζ = 0": [-25, 0, 0, 0, 25, 34, 39, 40, 76, 78, 82, 91, 93, 109, 110, 126, 139, 142, 151, 176, 202, 206, 227, 242, 243, 246, 254, 258, 262, 265, 266, 269, 280, 283, 318, 341, 399, 405, 410, 444, 485, 517, 539, 552, 671, 682, 753, 796], "ζ = 1/4*": [-26, 18, 18, 28, 34, 39, 42, 54, 76, 80, 82, 87, 95, 109, 110, 124, 139, 140, 154, 170, 204, 211, 228, 238, 240, 245, 256, 256, 261, 262, 264, 266, 275, 286, 322, 341, 404, 407, 411, 439, 485, 517, 539, 553, 671, 682, 753, 796], "ζ = 1/2": [-27, 21, 24, 35, 36, 36, 45, 77, 78, 79, 82, 92, 98, 105, 112, 119, 135, 142, 160, 161, 202, 221, 229, 233, 235, 243, 248, 256, 262, 264, 266, 266, 269, 287, 324, 340, 404, 412, 420, 430, 485, 517, 539, 553, 671, 682, 753, 796]}, "(0, ζ, 0)": {"ζ = 0": [-25, 0, 0, 0, 26, 33, 40, 40, 78, 78, 82, 91, 93, 109, 110, 122, 139, 142, 156, 176, 202, 206, 224, 234, 243, 252, 254, 260, 265, 266, 267, 269, 280, 283, 317, 341, 381, 405, 410, 444, 485, 512, 517, 551, 648, 696, 753, 796], "ζ = 1/4*": [22, 31, 33, 39, 40, 56, 58, 64, 73, 78, 87, 93, 103, 110, 113, 121, 136, 143, 160, 165, 196, 212, 219, 230, 237, 238, 252, 256, 261, 267, 271, 281, 285, 295, 316, 338, 384, 401, 415, 440, 486, 502, 527, 551, 650, 681, 766, 794], "ζ = 1/2": [39, 39, 47, 47, 56, 56, 78, 78, 90, 90, 99, 99, 111, 111, 116, 116, 134, 134, 157, 157, 208, 208, 211, 211, 235, 235, 251, 251, 263, 263, 276, 276, 306, 306, 322, 322, 392, 392, 429, 429, 491, 491, 542, 542, 661, 661, 784, 784]}, "(0, 0, ζ)": {"ζ = 0": [-25, 0, 0, 0, 25, 35, 39, 40, 76, 78, 82, 93, 93, 109, 110, 122, 139, 142, 151, 176, 202, 206, 224, 242, 243, 246, 254, 258, 261, 265, 266, 269, 280, 283, 319, 341, 381, 405, 410, 444, 485, 517, 538, 539, 667, 671, 753, 796], "ζ = 1/4*": [25, 32, 38, 43, 46, 49, 54, 70, 73, 82, 84, 93, 103, 107, 120, 129, 137, 143, 158, 167, 176, 200, 239, 240, 241, 248, 254, 256, 260, 264, 268, 273, 277, 286, 319, 332, 384, 401, 416, 440, 487, 511, 543, 544, 668, 672, 762, 792], "ζ = 1/2": [39, 39, 52, 52, 62, 62, 78, 78, 83, 83, 90, 90, 104, 104, 130, 130, 152, 152, 160, 160, 176, 176, 236, 236, 246, 246, 251, 251, 267, 267, 270, 270, 285, 285, 321, 321, 391, 391, 429, 429, 499, 499, 547, 547, 671, 671, 779, 779]}}, "density_of_states": {"bin_width_cm-1": 40, "percent_of_modes": [5, 13, 13, 9, 5, 8, 15, 5, 3, 1, 7, 0, 4, 4, 0, 0, 4, 0, 0, 4], "percent_imaginary": 0.2}, "mean_frequency_cm-1": null, "zero_point_energy_meV_per_atom": null, "vibrational_entropy_J_per_K_mol_atoms": null, "isochoric_heat_capacity_J_per_K_mol_atoms": null}, "ground_state": {"method": "r²SCAN", "program": "our DFT code", "energy_above_hull_meV_per_atom": 90, "magnetic_order": "none"}, "notes_on_the_results": {"notes": ["There are imaginary modes at 2 of the 8 wavevectors that were calculated. The lowest calculated mode is 27i cm⁻¹ at q = (1/2, 0, 0). It has 70% of its kinetic energy on Cu and 30% on S. So the crystal would distort at 0 K, unless zero-point motion prevents it. Heat can make such a structure stable, which harmonic phonons can't show.", "The optical frequencies at Γ are without the shift of the longitudinal modes, which takes none above the highest.", "The sums over the modes don't count as values, since they need every mode to be real. With every imaginary mode, which is 0.2% of all, taken as a real one of the same size, the sums over the zone give a mean frequency of 261 cm⁻¹, a zero-point energy of 48.6 meV per atom, and at 298 K an entropy of 29.5 and a heat capacity of 21.1 J/(K·mol of atoms). The lowest gap in the spectrum runs from 341 to 381 cm⁻¹."]}, "run_times": {"this_property": ["Our DFT code, r²SCAN single point, 109 runs: from 14 s (16 atoms, 192 k-points) to 1.9 min (32 atoms, 96 k-points) on 16 vCPUs, summing to 99 min.", "Our DFT code, r²SCAN DFPT permittivity and Born charges with their ground state (16 atoms, 150 k-points, further k-points of its own for the field's response): 2.3 min on 16 vCPUs (AMD EPYC).", "phonopy, phonon spectrum and thermal properties from given force constants (16 atoms): 10 s on 4 vCPUs (Intel Xeon).", "phonopy, phonon density of states from given force constants (16 atoms): 3 s on 4 vCPUs (Intel Xeon).", "phonopy, phonon dispersion from given force constants (16 atoms): 1 s on 4 vCPUs (Intel Xeon).", "Together these used 27 vCPU-hours."]}}